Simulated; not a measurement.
{"property": "hyperfine couplings of a paramagnetic defect, as ESR and ENDOR would see them", "host": "α-Al₂O₃", "formula": "Al2O3", "defect": "Mg on a site of Al next to an interstitial H", "symbol": "Mg_Al–H_i", "charge": -1, "spin_S": "1/2", "method": "Every coupling is calculated by DFT, and not measured, in the plane-wave PAW program VASP 6.6.1 (a patched build), with the tensors as in Szász, Hornos, Marsman and Gali (Phys. Rev. B 88, 075202). Each is under its method's name: the screened hybrid HSE06; DD-PBE0, an unscreened hybrid with a share of 1/ε∞ = 0.322 of exact exchange (with ε∞ from r²SCAN in our DFT code); the meta-GGA r²SCAN; or the GGA PBEsol. With less exact exchange a trapped carrier tends to spread further. The cell has 190 sites, on r²SCAN's lattice from our DFT code, with the Γ point alone, a cutoff of 405 eV and the PAW files Al_GW, H, Mg_pv and O. The starting structure and the spin came from an earlier search over sites, shapes and spins, in r²SCAN and HSE06 in our DFT code. HSE06 relaxed it at that spin, aiming at forces under 0.05 eV/Å. Each method was then made self-consistent at that one structure and spin, from HSE06's orbitals. The contact term includes VASP's perturbative term for the core's polarisation at O, which VASP finds with a GGA's potential in every method. It leaves out the frozen core's polarisation at Al and Mg. The calculation is scalar-relativistic, with no spin–orbit coupling, and so has no g shift and no orbital term. It has no vibrations either. Nuclear spins, moments and abundances are from EasySpin's table, after Stone (IAEA INDC(NDS)-0658 and 0650).", "lab_check": "For nuclei other than transition-metal guests' own, the method passed its check against 73 measured couplings of 45 centres: HSE06's median error in a coupling's size was 7%, with 65 within 30%. DD-PBE0's was 7%, r²SCAN's 10% and PBEsol's 19%. HSE06's median error in 16 measured quadrupole couplings' sizes was 8%, and 58 of 71 centres had the point group of their source's model. Signs weren't checked, and many of the measured values were read from abstracts or from others' tables. Another 8 measured centres have no finished calculation.", "known_error": "In tests in HSE06 on a few centres, the largest coupling of the atom with the most spin changed by up to 7% in a cell twice as large (5 centres, in SiC, AlN, Si₃N₄ and HfO₂), by up to 3% with a higher cutoff and finer grids (9 centres), and by under 1% when relaxed further (10). In the first two of those tests, weaker couplings changed by up to 11% and 6%. All of those were at the Γ point. For five more centres in smaller cells of InGaZnO₄, In₂O₃ and ZnO, three of them at a mean-value point, the higher cutoff and finer grids changed none by over 4%. In narrower gaps the spin reaches further, and the errors are larger: for Se⁺ in Si, in PBEsol, 512 sites on a mesh changed the nearest Si's coupling by about 20%, and a weaker one by over a factor of two. Each PAW file was tested on a few small radicals or free ions, against all-electron X2C in PySCF in the same functional, with the coupling's operator by our own code. Each isotope below has VASP's error in a for the worst test with s-like spin, and for the worst with pure p or d spin, whose a comes from polarisation alone, where there was such a test. Those errors are percentages of the all-electron HSE06 value, and a positive one lies on the side away from zero. With p or d spin, much of r²SCAN's and PBEsol's difference from HSE06 in a is this error in the core's treatment, so b and the atoms' spins compare the functionals more fairly. The field gradients weren't tested in that way. Quadrupole couplings of B, Zn, Ga, Ge and In may be somewhat off. Searching 61 defects again, with three times the random moves, found a lower state at 7 of their 183 stable charges (4%).", "definitions": "Couplings are for H = S·A·I, with the state's whole spin S, and include the sign of the isotope's magnetic moment. The isotropic part a is the contact term. The axial part b is half of the dipolar principal value of largest size, so an axial tensor has a + 2b along its axis and a − b across it. At g = 2, 28.0 MHz splits a line by 1 mT. Vzz is the electric field gradient's principal value of largest size, and η is |Vxx − Vyy|/|Vzz|. In the methods other than HSE06, b and Vzz are from the principal values whose axes lie nearest to HSE06's. An atom's spin is the net spin, in electrons, of all the space that is nearer to it than to any other atom, so a vacancy's is shared among its neighbours. The parts by angular momentum are those within its PAW sphere, which misses much of a diffuse orbital and can take in some of a neighbour's. Places are in Å from the defect's middle. They and the axes are in the Cartesian frame of the primitive cell below. A small v is a vacancy.", "notes": ["In the search this charge was never the lowest, at any Fermi level in the gap, so it would be seen only out of equilibrium, as after light or irradiation.", "The quadrupole coupling of Al may be somewhat too small, through its PAW file."], "structure_in_HSE06": {"in_words": "One Mg lies on a 6-fold site of Al, with 1 H at 1.90 Å and 6 O at 1.99 to 2.07 Å. One H lies between the sites, with 1 Mg at 1.90 Å, 1 Al at 1.91 Å and 6 O at 2.03 to 2.10 Å. Those two atoms are 1.90 Å apart.", "atoms_as_element_x_y_z_spin": ["Mg 0.00 0.00 -0.95 0.01", "H 0.00 0.00 0.95 0.67", "Al 0.00 0.00 2.86 0.00", "O -0.79 1.62 -0.12 0.04", "O 1.80 -0.13 -0.12 0.04", "O -1.01 -1.49 -0.12 0.04", "O 0.94 1.42 2.06 0.05", "O 0.76 -1.53 2.06 0.05", "O -1.70 0.11 2.06 0.05", "O -1.51 -0.02 -2.37 0.00", "O 0.77 -1.30 -2.37 0.00", "O 0.74 1.31 -2.37 0.00"]}, "spin_on_all_atoms_by_element": {"HSE06": {"Al": 0.01, "H": 0.68, "Mg": 0.01, "O": 0.31}, "DD-PBE0": {"Al": 0.01, "H": 0.68, "Mg": 0.01, "O": 0.3}, "r²SCAN": {"Al": 0.01, "H": 0.67, "Mg": 0.01, "O": 0.32}, "PBEsol": {"Al": 0.02, "H": 0.62, "Mg": 0.01, "O": 0.35}}, "isotopes": {"¹H": {"I": "1/2", "γ/2π_MHz/T": 42.577, "natural_abundance_percent": 99.9885, "tests_on_radicals": {"with s-like spin": {"all_electron_a_in_HSE06_MHz": 1440, "VASP's_error_percent": {"HSE06": 0, "r²SCAN": 1, "PBEsol": 0}}}}, "²⁵Mg": {"I": "5/2", "γ/2π_MHz/T": -2.608, "Q_barn": 0.199, "natural_abundance_percent": 10.0, "tests_on_radicals": {"with s-like spin": {"all_electron_a_in_HSE06_MHz": -177, "VASP's_error_percent": {"HSE06": 0, "r²SCAN": -6, "PBEsol": 0}}, "VASP's_error_in_b_in_HSE06_percent": 1}}, "¹⁷O": {"I": "5/2", "γ/2π_MHz/T": -5.774, "Q_barn": -0.0256, "natural_abundance_percent": 0.038, "tests_on_radicals": {"with s-like spin": {"all_electron_a_in_HSE06_MHz": -275, "VASP's_error_percent": {"HSE06": 3, "r²SCAN": 15, "PBEsol": 6}}, "with pure p spin": {"all_electron_a_in_HSE06_MHz": -58.8, "VASP's_error_percent": {"HSE06": 5, "r²SCAN": 69, "PBEsol": 19}}, "VASP's_error_in_b_in_HSE06_percent": 2}}, "²⁷Al": {"I": "5/2", "γ/2π_MHz/T": 11.103, "Q_barn": 0.1466, "natural_abundance_percent": 100.0, "tests_on_radicals": {"with s-like spin": {"all_electron_a_in_HSE06_MHz": 640, "VASP's_error_percent": {"HSE06": -1, "r²SCAN": -5, "PBEsol": 0}}, "with pure p spin": {"all_electron_a_in_HSE06_MHz": -118, "VASP's_error_percent": {"HSE06": 4, "r²SCAN": 11, "PBEsol": -4}}, "VASP's_error_in_b_in_HSE06_percent": 0}}}, "about_the_shells": "No symmetry was imposed on the runs. The approximate point group has those of the crystal's operations that keep the nearby atoms within 0.07 Å (0.2 Å in a flexible network, if its bonds match), and the main spins and their couplings within 15%, in HSE06 or on a mesh if one was run. Spins and tensors are averaged over it, since the supercell and its k-point often have less symmetry than the defect. Where they split like nuclei by more than that, the group found is too low. A shell is the nuclei of one element that lie about as far from the defect's middle and whose principal values match within about 5% of the largest, by symmetry or by chance. Its values are their mean, and its place, neighbours and axis are those of one of them. Only the defect's own atoms, those with the most spin and the most strongly coupled are given, and none that lies nearly as close to the defect's image in the next cell. The values are for one frozen structure, whose spin can be gathered on fewer atoms than ESR finds. A real centre that hops or tunnels between like distortions shows their average, and one on another of the host's sites may differ.", "approximate_point_group": "C3", "shells": [{"nucleus": "¹H", "count": 1, "role": "the defect's own and the one with the most spin in HSE06", "place_Å": "0.00 0.00 0.95", "neighbours": "1 Mg at 1.90 Å, 1 Al at 1.91 Å and 6 O at 2.03 to 2.10 Å", "spin_on_each_atom": {"HSE06": 0.675, "DD-PBE0": 0.683, "r²SCAN": 0.668, "PBEsol": 0.624}, "spin_in_its_sphere_in_HSE06": {"s": 0.372, "p": 0.001}, "isotropic_a_MHz": {"HSE06": 1431, "DD-PBE0": 1451, "r²SCAN": 1454, "PBEsol": 1287}, "axial_b_MHz": {"HSE06": 7.8, "DD-PBE0": 7.84, "r²SCAN": 7.96, "PBEsol": 7.6}, "principal_values_in_HSE06_MHz": [1446, 1423, 1423], "axis_of_b_in_HSE06": "0.00 0.00 1.00"}, {"nucleus": "²⁵Mg", "count": 1, "role": "the defect's own", "place_Å": "0.00 0.00 -0.95", "from_the_nearest_atom_with_the_most_spin_Å": 1.9, "neighbours": "1 H at 1.90 Å and 6 O at 1.99 to 2.07 Å", "spin_on_each_atom": {"HSE06": 0.006, "DD-PBE0": 0.006, "r²SCAN": 0.005, "PBEsol": 0.008}, "spin_in_its_sphere_in_HSE06": {"s": -0.001, "p": 0.002, "d": 0.004}, "isotropic_a_MHz": {"HSE06": 1.96, "DD-PBE0": 2.03, "r²SCAN": 2.12, "PBEsol": 0.67}, "axial_b_MHz": {"HSE06": -1.02, "DD-PBE0": -1.03, "r²SCAN": -1.0, "PBEsol": -0.95}, "principal_values_in_HSE06_MHz": [2.98, 2.98, -0.09], "axis_of_b_in_HSE06": "0.00 0.00 1.00", "quadrupole_coupling_eQVzz/h_MHz": {"HSE06": 0.37, "DD-PBE0": 0.51, "r²SCAN": 0.37, "PBEsol": -0.13}}, {"nucleus": "¹⁷O", "count": 3, "place_Å": "0.94 1.42 2.06", "from_the_nearest_atom_with_the_most_spin_Å": 2.03, "neighbours": "4 Al at 1.88 to 1.99 Å and 1 H at 2.03 Å", "spin_on_each_atom": {"HSE06": 0.054, "DD-PBE0": 0.053, "r²SCAN": 0.055, "PBEsol": 0.058}, "spin_in_its_sphere_in_HSE06": {"s": 0.005, "p": 0.045}, "isotropic_a_MHz": {"HSE06": -40.7, "DD-PBE0": -41.8, "r²SCAN": -43.3, "PBEsol": -38.5}, "core's_part_of_a_in_HSE06_MHz": 7.42, "axial_b_MHz": {"HSE06": -9.97, "DD-PBE0": -9.93, "r²SCAN": -10.3, "PBEsol": -10.0}, "principal_values_in_HSE06_MHz": [-60.6, -30.8, -30.7], "axis_of_b_in_HSE06": "0.44 0.76 0.48", "quadrupole_coupling_eQVzz/h_MHz": {"HSE06": 2.29, "DD-PBE0": 2.3, "r²SCAN": 2.2, "PBEsol": 2.1}, "η_in_HSE06": 0.46}, {"nucleus": "¹⁷O", "count": 3, "place_Å": "1.80 -0.13 -0.12", "from_the_nearest_atom_with_the_most_spin_Å": 2.1, "neighbours": "3 Al at 1.82 to 1.91 Å and 1 Mg at 1.99 Å", "spin_on_each_atom": {"HSE06": 0.044, "DD-PBE0": 0.043, "r²SCAN": 0.045, "PBEsol": 0.049}, "spin_in_its_sphere_in_HSE06": {"s": 0.004, "p": 0.036}, "isotropic_a_MHz": {"HSE06": -32.8, "DD-PBE0": -33.7, "r²SCAN": -35.1, "PBEsol": -30.6}, "core's_part_of_a_in_HSE06_MHz": 6.03, "axial_b_MHz": {"HSE06": -8.2, "DD-PBE0": -8.14, "r²SCAN": -8.55, "PBEsol": -8.5}, "principal_values_in_HSE06_MHz": [-49.2, -24.7, -24.6], "axis_of_b_in_HSE06": "0.91 -0.03 -0.42", "quadrupole_coupling_eQVzz/h_MHz": {"HSE06": 2.19, "DD-PBE0": 2.22, "r²SCAN": 2.14, "PBEsol": 1.99}, "η_in_HSE06": 0.93}, {"nucleus": "²⁷Al", "count": 1, "place_Å": "0.00 0.00 2.86", "from_the_nearest_atom_with_the_most_spin_Å": 1.91, "neighbours": "6 O at 1.88 to 1.97 Å and 1 H at 1.91 Å", "spin_on_each_atom": {"HSE06": 0.004, "DD-PBE0": 0.003, "r²SCAN": 0.002, "PBEsol": 0.007}, "spin_in_its_sphere_in_HSE06": {"s": -0.003, "d": 0.006}, "isotropic_a_MHz": {"HSE06": -29.1, "DD-PBE0": -30.3, "r²SCAN": -29.6, "PBEsol": -17.1}, "axial_b_MHz": {"HSE06": 3.19, "DD-PBE0": 3.2, "r²SCAN": 2.95, "PBEsol": 3.42}, "principal_values_in_HSE06_MHz": [-32.3, -32.3, -22.7], "axis_of_b_in_HSE06": "0.00 0.00 1.00", "quadrupole_coupling_eQVzz/h_MHz": {"HSE06": 0.91, "DD-PBE0": 0.99, "r²SCAN": 0.84, "PBEsol": 0.54}, "η_in_HSE06": 0.0}, {"nucleus": "²⁷Al", "count": 3, "place_Å": "-2.38 1.38 3.36", "from_the_nearest_atom_with_the_most_spin_Å": 3.66, "neighbours": "6 O at 1.86 to 1.98 Å", "spin_on_each_atom": {"HSE06": 0.002, "DD-PBE0": 0.002, "r²SCAN": 0.002, "PBEsol": 0.003}, "spin_in_its_sphere_in_HSE06": {"s": 0.001, "p": 0.001}, "isotropic_a_MHz": {"HSE06": 5.21, "DD-PBE0": 4.7, "r²SCAN": 5.75, "PBEsol": 8.03}, "axial_b_MHz": {"HSE06": 0.69, "DD-PBE0": 0.68, "r²SCAN": 0.7, "PBEsol": 0.76}, "principal_values_in_HSE06_MHz": [6.59, 4.63, 4.41], "axis_of_b_in_HSE06": "-0.39 0.63 0.67", "quadrupole_coupling_eQVzz/h_MHz": {"HSE06": 2.08, "DD-PBE0": 2.1, "r²SCAN": 1.96, "PBEsol": 1.97}, "η_in_HSE06": 0.58}, {"nucleus": "²⁷Al", "count": 3, "place_Å": "0.00 2.73 -1.47", "from_the_nearest_atom_with_the_most_spin_Å": 3.65, "neighbours": "6 O at 1.83 to 2.02 Å", "spin_on_each_atom": {"HSE06": 0.001, "DD-PBE0": 0.001, "r²SCAN": 0.001, "PBEsol": 0.002}, "isotropic_a_MHz": {"HSE06": 2.83, "DD-PBE0": 2.51, "r²SCAN": 3.12, "PBEsol": 4.6}, "axial_b_MHz": {"HSE06": 0.52, "DD-PBE0": 0.51, "r²SCAN": 0.53, "PBEsol": 0.56}, "principal_values_in_HSE06_MHz": [3.87, 2.42, 2.18], "axis_of_b_in_HSE06": "-0.31 -0.63 0.72", "quadrupole_coupling_eQVzz/h_MHz": {"HSE06": 2.22, "DD-PBE0": 2.25, "r²SCAN": 2.13, "PBEsol": 2.12}, "η_in_HSE06": 0.34}, {"nucleus": "²⁷Al", "count": 3, "place_Å": "-0.02 2.77 1.17", "from_the_nearest_atom_with_the_most_spin_Å": 2.77, "neighbours": "6 O at 1.86 to 1.98 Å", "spin_on_each_atom": {"HSE06": -0.001, "DD-PBE0": -0.001, "r²SCAN": -0.001, "PBEsol": 0.0}, "isotropic_a_MHz": {"HSE06": -2.68, "DD-PBE0": -2.72, "r²SCAN": -2.77, "PBEsol": -2.81}, "axial_b_MHz": {"HSE06": 0.71, "DD-PBE0": 0.72, "r²SCAN": 0.71, "PBEsol": 0.68}, "principal_values_in_HSE06_MHz": [-3.49, -3.28, -1.26], "axis_of_b_in_HSE06": "0.00 0.99 0.10", "quadrupole_coupling_eQVzz/h_MHz": {"HSE06": -3.86, "DD-PBE0": -3.89, "r²SCAN": -3.72, "PBEsol": -3.73}, "η_in_HSE06": 0.36}], "agreement_between_methods": {"about": "Each is against HSE06. The overlap is 1 − Σ|s − s′|/Σ(|s| + |s′|) over all atoms, and is 1 where their spins are the same. The counts and the mean are over the shells above that have a principal value of 5 MHz or more in HSE06, and the mean is of the changes' sizes, in the principal value whose axis lies nearest to that of HSE06's largest.", "DD-PBE0": {"overlap_of_the_atoms'_spins": 0.99, "shells_with_the_same_sign_of_a": "5 of 5", "same_strongest_shell": true, "mean_change_in_the_largest_principal_value_percent": 3}, "r²SCAN": {"overlap_of_the_atoms'_spins": 0.99, "shells_with_the_same_sign_of_a": "5 of 5", "same_strongest_shell": true, "mean_change_in_the_largest_principal_value_percent": 5}, "PBEsol": {"overlap_of_the_atoms'_spins": 0.95, "shells_with_the_same_sign_of_a": "5 of 5", "same_strongest_shell": true, "mean_change_in_the_largest_principal_value_percent": 20}}, "host_crystal": {"space_group": "R-3c", "primitive_cell_Å": ["-4.7596 0.0000 0.0000", "2.3798 -4.1219 0.0000", "-2.3798 1.3740 4.3321"], "supercell_matrix": [[-2, -3, -1], [0, 2, -1], [3, 0, -1]], "nearest_image_Å": 12.7}, "run_times": ["a rough start in PBEsol or PBEsol+U, an HSE06 relaxation, and the couplings in HSE06 and then in the three other methods, in VASP (191 atoms): 3,148 s on 16 vCPUs (AMD EPYC)."]}